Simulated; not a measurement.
{"material": "amorphous InGaZnO₄", "defect": "Au in place of In", "method": "These results are calculated by density functional theory, in the hybrid HSE06 unless a key names another functional. The film is modelled by 6 periodic cells, with no surface, which were chosen from 8 for a low energy and a wide gap. First the learned potential PET-MAD-S 1.6 quenched them from the melt at about 60 K/ps, with springs to keep hot anions from pairing. r²SCAN then aged each by keeping whichever of over 100 local disturbances lowered it, and r²SCAN+rVV10 relaxed it to zero stress. Plain r²SCAN then relaxed its atoms once more. Each site is a random In atom of a cell. The film only relaxes about the defect, and isn't melted or annealed with it, so an impurity that was there during growth may be bonded otherwise. Our plane-wave PAW DFT code relaxed each charge at fixed volume and spin, first in r²SCAN (500 eV) from distorted starts and from the neighbouring charges' structures, and then in HSE06 (450 eV) from the best of those, at the k-point (¼, ¼, ¼), with Γ too for the band edges. Spin–orbit coupling and zero-point motion are left out. Charged cells have Kumagai and Oba's correction, and vertical levels that of Gake et al., both in our own code, with the film's dielectric constants from perturbation theory in r²SCAN, at Γ in one to three of its cells.", "known_error": "In our tests, mostly on vacancies, H and main-group guests in oxides and nitrides, a site's thermodynamic level in HSE06 moved by 0.05 eV in VASP at the same structures (root mean square), by 0.2 in a cell four times as large, and by 0.2 with 60% more starts, which moved a mean of six sites by 0.1. Most hardly moved, and a few by 1 eV or more. Those starts moved HSE06's vertical levels by 0.4 eV, and formation energies in both HSE06 and r²SCAN by 0.2, apart from two sites in Si₃N₄. Where we compared them, HSE06's gaps of such cells lay from about 1.5 eV under measured ones (SiO₂ and AlN) to about 1 over (Nb₂O₅), so whether a level near an edge is in a real film's gap isn't settled.", "check_against_measurements": "In HSE06, eleven vertical levels in amorphous oxides were 0.9 eV from measured absorption, photoemission and detrapping energies (root mean square), which misses our bar of 0.6, though an absorption also has the attraction that these leave out. The error in a change was 1.2 eV, against 2.1 for predicting none. HSE06's thermodynamic levels in two silicate glasses failed against redox potentials in melts: under 80% of pairs were in order, and changes were worse than predicting none. A melt compensates each charge and these cells don't, and the errors follow the defect's charge, by about 1 eV for each unit.", "definitions": "A level is the Fermi level at which two relaxed charges are equal in energy, whatever barrier lies between them. A vertical level keeps the atoms of its first charge, and has no attraction between electron and hole. Each method's edges are its own highest filled and lowest empty levels of the same cell with nothing added. They can be tail states, and they and the film's own traps can lie on the miscoordinated atoms that a fast quench leaves. U is the level at which a charge gains an electron less that at which it loses one. It is given only at sites where every carrier is on or beside the defect, and the spin on the Au changes in both steps with no bond between anions made or broken, so its mean needn't be the difference of the mean levels. A carrier counts as spread if under about half of it lies in a sphere of 15 atoms' volume. So small a cell can't hold a shallow, hydrogen-like state. A state with no unpaired electron is spin-restricted. Each method has its own state of each charge, which is the lowest that it found, except that one with a spread carrier has to be 0.7 eV lower to count, and one with a carrier trapped elsewhere 0.5 eV. Charges that weren't tried can be lower, as the film itself can trap further carriers. A bond is any contact within 0.45 Å of the covalent radii's sum that no third atom bridges at over 80°. Formation energies have the Fermi level at the method's own valence edge, and exchange atoms with fcc Au and tetragonal In. They leave out what the glass itself gained, where undoing the defect shows a gain. If the Au held all the change, its formal valence would be the charge plus 3. An atom's spin or share is that in its Voronoi cell.", "charges_tried": ["+1", "0", "−1", "−2"], "site": "1 of 6", "place_angstrom": [2.45, 4.02, 5.53], "bonds_of_the_In_that_was_there_in_r2scan": "O at 2.13, O at 2.17, O at 2.17, O at 2.18, O at 2.18, O at 2.34 Å", "the_host_cells_atoms_by_number_of_bonds_in_r2scan": {"Ga": {"4": 6, "5": 8, "6": 1}, "In": {"5": 6, "6": 9}, "O": {"2": 1, "3": 20, "4": 38, "5": 1}, "Zn": {"4": 11, "5": 3, "6": 1}}, "structure_before_relaxing_made_from_the_r2scan_host": {"lattice_angstrom": [[10.942, -0.154, -0.306], [-0.154, 10.827, 0.158], [-0.302, 0.157, 10.75]], "positions_angstrom": {"Ga1": [3.92, 10.62, 8.98], "Ga2": [4.67, 2.75, 1.48], "Ga3": [8.18, 0.43, 5.32], "Ga4": [5.01, 9.77, 6.33], "Ga5": [0.41, 10.18, 9.8], "Ga6": [4.98, 7.7, 8.51], "Ga7": [7.88, 6.59, 10.1], "Ga8": [2.89, 10.76, 1.01], "Ga9": [5.82, 5.01, 3.67], "Ga10": [0.45, 5.38, 10.34], "Ga11": [8.26, 3.6, 6.56], "Ga12": [8.92, 6.56, 2.73], "Ga13": [6.26, 7.88, 3.9], "Ga14": [7.44, 6.81, 6.64], "Ga15": [8.37, 9.06, 1.46], "In16": [-0.2, 1.94, 5.29], "In17": [5.55, 2.37, 5.08], "In18": [5.66, 10.84, 2.97], "In19": [5.35, 5.43, 0.11], "In20": [1.69, 7.91, 7.05], "In21": [1.86, 0.28, 6.72], "In22": [2.35, 1.67, 3.27], "In23": [3.07, 6.03, 2.58], "In24": [0.12, 4.09, 2.6], "In25": [2.75, 7.51, -0.29], "In26": [0.57, 8.9, 2.4], "In27": [7.82, 9.44, 8.82], "In28": [8.68, 3.73, 10.2], "In29": [10.15, 1.23, 0.97], "O30": [9.84, 9.07, 9.24], "O31": [10.08, 5.34, 3.38], "O32": [4.79, 6.64, 4.02], "O33": [7.09, 9.92, 10.76], "O34": [3.82, 6.34, 9.24], "O35": [3.52, 3.52, 7.54], "O36": [9.29, 3.31, 8.1], "O37": [1.39, 9.42, 11.23], "O38": [9.79, 8.13, 3.26], "O39": [4.58, 4.26, 5.17], "O40": [9.6, 5.67, 9.81], "O41": [1.33, 4.12, 9.21], "O42": [6.87, 3.57, 4.03], "O43": [8.33, 0.29, 7.45], "O44": [0.33, 1.56, 7.42], "O45": [2.93, 1.9, 1.26], "O46": [1.66, 6.07, 0.93], "O47": [4.3, 7.04, 1.15], "O48": [4.81, 9.42, 4.46], "O49": [6.53, 3.07, 7.01], "O50": [3.78, 11.0, 7.17], "O51": [2.11, 4.25, 3.4], "O52": [8.77, 2.26, 5.42], "O53": [2.21, -0.34, 2.62], "O54": [9.93, 10.03, 1.48], "O55": [2.04, 1.89, 5.3], "O56": [8.43, 5.36, 6.09], "O57": [6.29, 0.52, 5.81], "O58": [7.02, 4.96, 10.36], "O59": [2.82, 0.84, 9.75], "O60": [5.72, 6.28, 7.21], "O61": [6.14, 7.41, 10.08], "O62": [4.22, 3.69, 10.53], "O63": [6.76, 8.94, 2.45], "O64": [2.45, 5.96, 6.43], "O65": [1.06, 6.87, 9.0], "O66": [7.18, 8.17, 5.47], "O67": [4.83, 4.52, 2.15], "O68": [5.95, 9.24, 7.88], "O69": [6.26, 1.79, 1.43], "O70": [7.18, 6.3, 3.23], "O71": [4.48, 1.68, 3.42], "O72": [1.47, 9.47, 5.53], "O73": [0.13, 1.08, 10.25], "O74": [8.47, 7.42, 11.72], "O75": [7.66, 0.65, 3.5], "O76": [-0.36, 7.47, 6.56], "O77": [9.75, 10.63, 5.23], "O78": [3.97, 8.96, 9.68], "O79": [1.44, 9.65, 8.36], "O80": [11.18, 1.84, 2.84], "O81": [5.44, 1.08, 9.13], "O82": [4.58, 10.18, 1.33], "O83": [0.31, 4.06, 5.92], "O84": [2.0, 7.68, 3.3], "O85": [8.15, 7.33, 8.29], "O86": [9.11, 3.06, 1.6], "O87": [3.84, 8.24, 6.88], "O88": [8.72, 1.49, -0.64], "O89": [0.32, 3.55, 0.58], "Zn90": [0.23, 3.51, 7.78], "Zn91": [1.79, 2.4, -0.31], "Zn92": [9.68, 1.3, 8.42], "Zn93": [5.19, 4.44, 7.19], "Zn94": [7.72, 2.47, 2.73], "Zn95": [6.65, 0.99, 10.67], "Zn96": [2.66, 5.19, 8.29], "Zn97": [6.65, 1.21, 7.69], "Zn98": [10.31, 8.85, 5.02], "Zn99": [5.57, 8.6, 0.63], "Zn100": [10.29, 5.62, 5.32], "Zn101": [4.0, 2.49, 9.1], "Zn102": [2.89, 9.17, 4.14], "Zn103": [4.2, 6.64, 5.83], "Zn104": [10.15, 7.34, 8.29], "Au105": [2.45, 4.02, 5.53]}}, "gap_in_hse06_ev": 2.77, "gap_in_r2scan_ev": 1.57, "levels": [{"charges": "+1/0", "above_valence_edge_in_hse06_ev": 0.82, "below_conduction_edge_in_hse06_ev": 1.95, "above_valence_edge_in_r2scan_ev": 0.06}, {"charges": "0/−1", "above_valence_edge_in_hse06_ev": 2.59, "below_conduction_edge_in_hse06_ev": 0.18, "above_valence_edge_in_r2scan_ev": 1.7}, {"charges": "−1/−2", "above_valence_edge_in_hse06_ev": 2.11, "below_conduction_edge_in_hse06_ev": 0.66, "above_valence_edge_in_r2scan_ev": 1.37}, {"charges": "0/−2", "above_valence_edge_in_hse06_ev": 2.35, "below_conduction_edge_in_hse06_ev": 0.42, "above_valence_edge_in_r2scan_ev": 1.54}], "vertical_levels": [{"from_charge": "+1", "to_charge": "0", "above_valence_edge_in_hse06_ev": 2.03, "below_conduction_edge_in_hse06_ev": 0.74}, {"from_charge": "−1", "to_charge": "0", "above_valence_edge_in_hse06_ev": 1.18, "below_conduction_edge_in_hse06_ev": 1.59}, {"from_charge": "−1", "to_charge": "−2", "above_valence_edge_in_hse06_ev": 3.8, "below_conduction_edge_in_hse06_ev": -1.03, "notes_on_hse06": ["Here it lies within the conduction band."]}, {"from_charge": "−2", "to_charge": "−1", "above_valence_edge_in_hse06_ev": 0.7, "below_conduction_edge_in_hse06_ev": 2.07}], "u_by_charge_in_hse06_ev": {"0": 1.78, "−1": -0.49}, "states_in_hse06": [{"charge": "+1", "unpaired_electrons": 1, "carriers": "on or beside the defect", "lowest_of_the_charges_tried_at_fermi_levels": "below 0.82 eV", "formation_energy_in_r2scan_ev": 4.63, "correction_included_in_hse06_ev": 0.19, "bonds_of_the_added_Au": "O at 1.98, O at 1.99, O at 2.01, O at 2.04, O at 2.34, O at 2.43 Å", "atoms_with_most_spin": [{"atom": "O51", "spin": 0.33, "from_the_added_atom_angstrom": 2.3, "bonds": "In at 2.15, In at 2.19, Au at 2.34, In at 2.51 Å"}, {"atom": "Au105", "spin": 0.32}, {"atom": "O35", "spin": 0.22, "from_the_added_atom_angstrom": 2.4, "bonds": "Zn at 1.91, Zn at 1.92, Zn at 2.00, Au at 2.43 Å"}], "other_minima": [{"uncorrected_energy_over_this_in_hse06_ev": 0.09, "unpaired_electrons": 1}, {"uncorrected_energy_over_this_in_hse06_ev": 0.25, "unpaired_electrons": 1, "carriers": "some trapped elsewhere in the film"}], "unpaired_electrons_tried_in_either_method": [1, 3], "starts": {"HSE06": 3, "r²SCAN": 20}, "largest_force_ev_per_angstrom": 0.013, "relaxed_positions_of_atoms_that_moved_over_0.15_angstrom": {"Ga9": [5.97, 5.09, 3.48], "O35": [3.51, 3.53, 7.75], "O39": [4.3, 4.11, 5.33], "O70": [7.26, 6.36, 3.1], "Au105": [2.35, 3.99, 5.66]}}, {"charge": "0", "unpaired_electrons": 0, "carriers": "on or beside the defect", "lowest_of_the_charges_tried_at_fermi_levels": "above 0.82 eV and below 2.35 eV", "formation_energy_in_r2scan_ev": 4.68, "bonds_of_the_added_Au": "O at 1.97, O at 1.99, O at 2.01, O at 2.02 Å", "unpaired_electrons_tried_in_either_method": [0, 2], "starts": {"HSE06": 1, "r²SCAN": 15}, "largest_force_ev_per_angstrom": 0.022, "relaxed_positions_of_atoms_that_moved_over_0.15_angstrom": {"In17": [5.21, 2.63, 5.41], "In18": [5.61, 10.94, 3.09], "In24": [-0.02, 4.01, 2.53], "O35": [4.19, 3.43, 7.7], "O36": [9.41, 3.34, 8.01], "O39": [4.21, 4.48, 5.0], "O42": [6.66, 3.61, 4.2], "O49": [6.69, 3.12, 7.03], "O51": [2.04, 4.03, 3.23], "O52": [8.86, 2.33, 5.28], "O55": [1.92, 1.68, 5.26], "O57": [6.2, 0.65, 5.81], "O58": [6.91, 4.86, 9.87], "O64": [2.49, 5.77, 6.7], "O71": [4.45, 1.81, 3.52], "O83": [0.34, 4.19, 5.75], "Zn90": [0.37, 3.52, 7.63], "Zn93": [5.83, 4.45, 8.16], "Zn94": [7.65, 2.54, 2.89], "Zn96": [2.99, 4.82, 8.33], "Zn101": [4.09, 2.36, 9.28], "Zn103": [4.34, 6.39, 5.95], "Au105": [2.23, 4.55, 5.17]}}, {"charge": "−1", "unpaired_electrons": 1, "carriers": "on or beside the defect", "formation_energy_in_r2scan_ev": 6.39, "correction_included_in_hse06_ev": 0.09, "bonds_of_the_added_Au": "O at 2.02, O at 2.06, O at 2.24, O at 2.28 Å", "atoms_with_most_spin": [{"atom": "Au105", "spin": 0.48}, {"atom": "O83", "spin": 0.17, "from_the_added_atom_angstrom": 2.2, "bonds": "Zn at 1.94, Zn at 1.96, Au at 2.24, In at 2.29 Å"}, {"atom": "O39", "spin": 0.17, "from_the_added_atom_angstrom": 2.3, "bonds": "Ga at 1.99, In at 2.08, Zn at 2.09, Au at 2.28 Å"}], "other_minima": [{"uncorrected_energy_over_this_in_hse06_ev": 0.08, "unpaired_electrons": 1}], "unpaired_electrons_tried_in_either_method": [1], "starts": {"HSE06": 2, "r²SCAN": 16}, "largest_force_ev_per_angstrom": 0.033, "relaxed_positions_of_atoms_that_moved_over_0.15_angstrom": {"In17": [5.32, 2.59, 5.34], "In24": [0.0, 4.04, 2.5], "O30": [9.84, 9.2, 9.18], "O35": [4.17, 3.46, 7.76], "O39": [4.48, 4.47, 5.08], "O49": [6.71, 3.11, 7.03], "O51": [2.06, 4.06, 3.08], "O55": [1.94, 1.69, 5.25], "O58": [6.91, 4.85, 9.86], "O60": [5.82, 6.25, 7.33], "O64": [2.46, 5.87, 6.65], "Zn90": [0.38, 3.5, 7.68], "Zn93": [5.82, 4.44, 8.14], "Zn96": [2.96, 4.87, 8.25], "Zn101": [4.09, 2.37, 9.3], "Zn103": [4.33, 6.37, 5.94], "Zn104": [10.17, 7.5, 8.22], "Au105": [2.2, 4.69, 5.03]}}, {"charge": "−2", "unpaired_electrons": 0, "carriers": "on or beside the defect", "lowest_of_the_charges_tried_at_fermi_levels": "above 2.35 eV", "formation_energy_in_r2scan_ev": 7.76, "correction_included_in_hse06_ev": 0.42, "bonds_of_the_added_Au": "O at 2.00, O at 2.01, In at 2.79, Zn at 2.99 Å", "unpaired_electrons_tried_in_either_method": [0, 2], "starts": {"HSE06": 1, "r²SCAN": 17}, "largest_force_ev_per_angstrom": 0.024, "relaxed_positions_of_atoms_that_moved_over_0.15_angstrom": {"Ga2": [4.67, 2.79, 1.64], "Ga11": [8.58, 3.62, 6.45], "In17": [5.59, 2.52, 5.15], "In24": [-0.01, 4.04, 2.51], "O35": [3.95, 3.42, 7.71], "O39": [4.96, 4.52, 5.31], "O42": [6.88, 3.53, 3.87], "O49": [6.8, 3.08, 6.97], "O51": [2.03, 4.06, 3.08], "O52": [8.71, 2.16, 5.32], "O55": [1.85, 1.74, 5.28], "O62": [4.23, 3.7, 10.68], "O64": [2.4, 5.93, 6.59], "O83": [-0.31, 3.99, 6.07], "Zn90": [0.38, 3.45, 7.76], "Zn93": [5.5, 4.44, 7.31], "Zn96": [2.89, 4.94, 8.22], "Zn101": [4.16, 2.44, 9.29], "Zn103": [4.24, 6.45, 5.85], "Au105": [2.09, 4.92, 4.89]}}]}